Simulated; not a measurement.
{"formula": "C5H11KO8S", "space_group": "P2_1", "property": "spin–orbit splittings at the band edges", "method": {"name": "r²SCAN with spin–orbit coupling", "program": "dft", "known_error": "In our tests on 11 semiconductors with no atom heavier than tellurium, r²SCAN's split-off energies were typically 5% under the measured ones (in Carrier and Wei, arXiv:cond-mat/0403409), while its gaps are usually too narrow, and its spin splittings have had only one test against measurement (Sakano et al., arXiv:1205.3005)."}, "notes": ["The bands, and so the gap, were made self-consistent with spin–orbit coupling, with no atom moved.", "Coordinates of k are in the reciprocal axes of the conventional cell.", "The remaining notes are on the crystal's structure and ground state.", "The gap in r²SCAN+rVV10 is typically 20 to 30% too narrow, by our tests."], "values": {"r²SCAN_gap_without_the_coupling_eV": 5.98, "r²SCAN_gap_with_the_coupling_eV": 5.98, "valence_top_at": "near k = (0.04, 0, −0.21)", "conduction_bottom_at": "Γ", "valence_spin_splitting_meV": 1, "conduction_spin_splitting_meV": 0, "conduction_spin_splitting_coefficient_α_eV_Å": "under 0.05"}, "structure": {"cell": {"a": 5.302, "b": 8.932, "c": 9.626, "beta": 103.32}, "sites": [["K", "2a", -0.0019, 0.0003, 0.4351], ["H", "2a", 0.0635, 0.2718, 0.076], ["H", "2a", 0.0378, 0.5468, 0.9057], ["H", "2a", 0.107, 0.2365, 0.7534], ["H", "2a", 0.1267, 0.9679, 0.8098], ["H", "2a", 0.1631, 0.2723, 0.3131], ["H", "2a", 0.2111, 0.6175, 0.1597], ["H", "2a", 0.4133, 0.0225, 0.1283], ["H", "2a", 0.4477, 0.9327, 0.6758], ["H", "2a", 0.4255, 0.4021, 0.1401], ["H", "2a", 0.4558, 0.6852, 0.6397], ["H", "2a", 0.5116, 0.7899, 0.063], ["C", "2a", 0.1387, 0.7588, 0.9168], ["C", "2a", 0.173, 0.8515, 0.7889], ["C", "2a", 0.2194, 0.7385, 0.1799], ["C", "2a", 0.308, 0.817, 0.0581], ["C", "2a", 0.4451, 0.8562, 0.7641], ["O", "2a", 0.0007, 0.7991, 0.6618], ["O", "2a", 0.0193, 0.2992, 0.8117], ["O", "2a", 0.1903, 0.6052, 0.8985], ["O", "2a", 0.2698, 0.9742, 0.0622], ["O", "2a", 0.305, 0.6893, 0.451], ["O", "2a", 0.3166, 0.1796, 0.6529], ["O", "2a", 0.4522, 0.2145, 0.264], ["O", "2a", 0.4829, 0.9198, 0.378], ["S", "2a", 0.4429, 0.7594, 0.3524]], "relaxed_in": "r²SCAN+rVV10", "starting_structure": "a measured one from the Crystallography Open Database"}, "ground_state": {"method": "r²SCAN+rVV10", "program": "dft", "energy_above_hull_meV_per_atom": 177, "magnetic_order": "none"}, "notes_on_the_results": {"notes": ["Without the coupling, neither edge is a threefold level that lies clear of the other bands, so no split-off energy is given.", "Spins at the valence edge: the band's two branches lie within 1 meV of each other. The edge lies 0.137 Å⁻¹ from Γ, where time reversal makes them meet, and 6.7 meV higher than the band there. That is more than the splitting, so the edge has been moved by something else, and no linear coefficient describes it.", "Spins at the conduction edge: the band's two branches lie within 1 meV of each other. Near Γ they have no splitting that is linear in k, or one with a coefficient under 0.05 eV Å."]}, "run_times": {"this_property": ["r²SCAN single point, 2 runs (52 atoms): 10 s (24 k-points) and 24 s (90 k-points) on 16 vCPUs (AMD EPYC).", "r²SCAN single point with band energies, 3 runs (52 atoms, 24 k-points): from 12 s (bands at 6 k-points) to 47 s (bands at 66 k-points) on 16 vCPUs (AMD EPYC), summing to 74 s.", "r²SCAN+SOC single point with band energies (52 atoms, 24 k-points, with a search for the band edges over many further k-points): 2.8 min on 16 vCPUs (AMD EPYC).", "Together these used 73 vCPU-minutes."]}}